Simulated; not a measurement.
{"formula": "CsMoO2(NO3)3", "space_group": "C2", "property": "refractive index and optical absorption", "method": {"name": "r²SCAN by independent particles, moved to HSE06's gap, without excitons, local fields, phonons or spin–orbit coupling", "program": "dft", "known_error": "In our tests on 54 crystals with direct gaps over 1.2 eV, it missed the refractive index measured below the gap by 3% on average, while Abbe numbers were about a quarter too high, and absorption near the edge was often only half the measured."}, "notes": ["The nitrate ion also absorbs light near 4.1 eV, by an excitation within the ion, which a band gap leaves out (in water at 303 nm: Holliman et al., 2017, Sci. Rep. 7, 11105).", "The onsets share the error of HSE06's gap. In our tests on 35 oxides of early transition metals to which it gave over 4 eV, HSE06's gap was always wider than the measured one, mostly an edge of absorption, by 1.0 eV on average.", "Coordinates of k are in the reciprocal axes of the conventional cell.", "The remaining notes are on the crystal's structure and ground state.", "In a wide-gap oxide of Ti, V, Nb, Ta, Mo or W, the gap in r²SCAN is typically 0 to 15% below the measured edge of absorption, by our tests."], "structure": {"cell": {"a": 13.052, "b": 8.397, "c": 10.012, "beta": 114.56}, "sites": [["Cs", "2a", 0, 0, 0], ["Cs", "2b", 0, 0.3918, 0.5], ["Mo", "4c", 0.1951, 0.8877, 0.7113], ["N", "4c", 0.1243, 0.5866, 0.2161], ["N", "4c", 0.1535, 0.0261, 0.4169], ["N", "4c", 0.1765, 0.3521, 0.958], ["O", "4c", 0.0386, 0.6616, 0.1844], ["O", "4c", 0.0938, 0.2954, 0.8605], ["O", "4c", 0.0919, 0.9415, 0.7615], ["O", "4c", 0.115, 0.1327, 0.3281], ["O", "4c", 0.1363, 0.0444, 0.5402], ["O", "4c", 0.1458, 0.4621, 0.2998], ["O", "4c", 0.1543, 0.7141, 0.6192], ["O", "4c", 0.1939, 0.2998, 0.0955], ["O", "4c", 0.1997, 0.6189, 0.1718], ["O", "4c", 0.2029, 0.9084, 0.4047], ["O", "4c", 0.2422, 0.4457, 0.9457]], "relaxed_in": "r²SCAN", "starting_structure": "a calculated one from the Materials Project"}, "values": {"refractive_index_at_long_wavelengths": 1.7, "electronic_permittivity": 2.9, "refractive_index_at_589_nm": 1.74, "refractive_index_at_589_nm_by_polarisation": {"at 51° from a": 1.72, "along b": 1.73, "at 27° from c": 1.76}, "birefringence_at_long_wavelengths": 0.044, "birefringence_at_589_nm": 0.044, "abbe_number": 31, "onset_of_direct_absorption_at_1_per_μm_eV": 4.47, "onset_above_band_gap_eV": 0.05, "onset_of_direct_absorption_at_10_per_μm_eV": 5.59, "direct_absorption_at_589_nm_per_μm": 0, "efficiency_of_an_ideal_solar_cell_0.5_μm_thick_by_direct_absorption_percent": 0.0}, "ground_state": {"method": "r²SCAN", "program": "dft", "energy_above_hull_meV_per_atom": 0, "magnetic_order": "none"}, "notes_on_the_results": {"notes": ["Every transition is moved up by 1.35 eV, which makes the least direct gap 4.42 eV, as in HSE06. That is also its band gap.", "The transition across r²SCAN's least direct gap, at the zone-boundary point k = (1, 0, −0.5), is weak: its Kane energy 2|p|²/m is 0.02 eV, as a mean over polarisations. The first transition at that point whose mean Kane energy is 1 eV or more lies 2.46 eV higher.", "Some polarisation reaches 1 per μm at 4.42 eV, and at 4.87 eV all of them do, a spread of 0.45 eV. The first polarisation lies at 23° from c and the last at 3° from c, 20° apart. In between, the strongest absorption falls back to 0.40 per μm, at 4.63 eV.", "Up to 11 eV, the mean ε₂, smoothed, has peaks of 2.5 at 6.3 eV, 5.3 at 7.1 eV, 2.4 at 8.9 eV and 1.9 at 10.2 eV."]}, "run_times": {"this_property": ["HSE06 single point with band energies (32 atoms, 12 k-points, bands at 4 k-points): 48 s on 16 vCPUs (AMD EPYC).", "r²SCAN single point with independent-particle optics, 2 runs (32 atoms, 45 k-points): 30 s (1 k-point for the optics, 62 empty bands) and 4.8 min (113 empty bands) on 16 vCPUs (AMD EPYC).", "Together these used 98 vCPU-minutes."]}}